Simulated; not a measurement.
{"formula": "Y2Pd3ZnGa4", "space_group": "P-4m2", "property": "orbital make-up of the electronic states", "method": {"name": "r²SCAN, with Löwdin's projections of the states", "program": "our DFT code", "known_error": "In our tests on 61 crystals, our DFT code and VASP agreed within 0.05 eV on a centre and 1 point on a share nine times in ten, but another choice of orbitals often changes a share by 10 to 60% of itself, and typically moves a centre by 0.1 eV, or by 0.3 for an early metal's d and 0.7 for a metal's p."}, "notes": ["Our DFT code projects the states on free atoms' orbitals, made orthogonal by Löwdin's method, and our own script averages over energy, so counts and shares are approximate.", "A shell's centre is the mean energy of the middle 80% of its filled states, over all its element's atoms, and its marks are the means around their 10% and 90% points. Its count includes its share of the bonds, so a formally empty shell has one too.", "In our tests against measurement (in arXiv:1505.05245 and arXiv:2007.11150), r²SCAN put the d states of Zn and Cd 1.6 to 3.2 eV too high.", "Energies are from the Fermi level, and states are counted down to −12 eV, or −17 for Y 4d, Zn 3d, Ga 4s and Ga 4p. A shell may have gaps between its marks, so its centre is a mean and needn't be a level. Weight in a distant band can pull a mark far out, and the centre too.", "Densities of states are of both spins, and are converged to about 5%, except beside narrow peaks and in dips. Those at the Fermi level are averaged over about 0.1 eV, so beside a steep edge they take in its tail.", "The rest of the states lies in shells that aren't named, such as most elements' outer s, or in no orbital, as between the atoms. Most metals' empty p shells aren't projected on, so their neighbours' counts and shares take in part of that weight.", "The d shell of Y is wide enough to take in part of the neighbours' states, so its weight in the filled states and at the Fermi level can be too high."], "values": {"filled_shells": {"Y 4d": {"electrons_per_atom": 1.9, "centre_eV": -2.3, "lower_mark_eV": -6.6, "upper_mark_eV": -0.2}, "Pd 4d": {"electrons_per_atom": 9.3, "centre_eV": -3.58, "lower_mark_eV": -4.9, "upper_mark_eV": -2.1}, "Zn 3d": {"electrons_per_atom": 9.9, "centre_eV": -7.46, "lower_mark_eV": -7.9, "upper_mark_eV": -6.9}, "Ga 4s": {"electrons_per_atom": 1.2, "centre_eV": -6.75, "lower_mark_eV": -9.0, "upper_mark_eV": -1.8}, "Ga 4p": {"electrons_per_atom": 2.4, "centre_eV": -2.87, "lower_mark_eV": -6.6, "upper_mark_eV": -0.4}}, "states_at_the_fermi_level_per_eV_per_atom": 0.55, "mean_states_per_eV_per_atom_in_ranges_from_the_fermi_level": {"−1.5 to 0 eV": 0.51, "−0.3 to 0 eV": 0.55, "0 to 0.3 eV": 0.48, "0 to 1.5 eV": 0.39}, "shares_at_the_fermi_level_percent": {"Ga 4p": 43, "Y 4d": 32, "Pd 4d": 14, "Ga 4s": 3, "the rest": 7}, "states_at_the_fermi_level_per_eV_per_atom_of_its_element": {"Y 4d": 0.89, "Pd 4d": 0.26, "Zn 3d": 0.017, "Ga 4s": 0.041, "Ga 4p": 0.59}}, "structure": {"cell": {"a": 4.131, "c": 10.712}, "sites": [["Y", "2g", 0, 0.5, 0.2515], ["Pd", "1a", 0, 0, 0], ["Pd", "2g", 0, 0.5, 0.6354], ["Zn", "1b", 0.5, 0.5, 0], ["Ga", "1c", 0.5, 0.5, 0.5], ["Ga", "1d", 0, 0, 0.5], ["Ga", "2g", 0, 0.5, 0.8641]], "relaxed_in": "r²SCAN", "starting_structure": "a calculated one from the Alexandria database"}, "ground_state": {"method": "r²SCAN", "program": "our DFT code", "energy_above_hull_meV_per_atom": 47, "magnetic_order": "none"}, "notes_on_the_results": {"notes": ["Within 1.5 eV of the Fermi level the density of states, per eV and atom and averaged over about 0.1 eV, is highest (0.56) at −0.50 eV. Within 1.5 eV of the Fermi level it is lowest (0.29) at the upper end of that range."]}, "run_times": {"this_property": ["Our DFT code, r²SCAN single point with density of states (10 atoms, 324 k-points, 1,536-point k-mesh for the density of states): 28 s on 16 vCPUs (AMD EPYC)."]}}